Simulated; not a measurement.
{"formula": "Ba(BF4)(PF6)", "space_group": "P-62m", "property": "band gap under pressure", "method": {"name": "r²SCAN, from cells of slightly less and more volume with the shape and atoms relaxed, at 0 K", "program": "dft", "known_error": "In our tests of r²SCAN on nine mostly stiff crystals without moments, the gap's dE/d ln V was on average 1.0 eV from the measured one and its dE/dP 7 meV per GPa, though a soft crystal's error per GPa can be many times that."}, "notes": ["The remaining notes are on the crystal's structure and ground state.", "The gap of a halide in r²SCAN is typically 25 to 35% too narrow, by our tests."], "caution": "Some of these results are doubtful; see the notes after them.", "values": {"gap_slope_with_pressure_meV_per_GPa": 94.5, "gap_slope_with_log_volume_eV": -3.67, "least_direct_gap_slope_with_log_volume_eV": -3.67, "hydrostatic_bulk_modulus_GPa": 38.8}, "structure": {"cell": {"a": 10.407, "c": 6.171}, "sites": [["Ba", "1a", 0, 0, 0], ["Ba", "2d", "1/3", "2/3", 0.5], ["B", "3g", 0.2486, 0, 0.5], ["P", "3f", 0.5623, 0, 0], ["F", "3f", 0.4098, 0, 0], ["F", "3f", 0.7174, 0, 0], ["F", "6i", 0.1717, 0, 0.3148], ["F", "6k", 0.1264, 0.39, 0.5], ["F", "12l", 0.1276, 0.6276, 0.1861]], "relaxed_in": "r²SCAN", "starting_structure": "a calculated one from the Materials Project"}, "ground_state": {"method": "r²SCAN", "program": "dft", "energy_above_hull_meV_per_atom": 0, "band_gap_eV": 8.59, "magnetic_order": "none"}, "notes_on_the_results": {"notes": ["With 2% less and more volume (steps of 0.02 in ln V), and the shape and atoms relaxed, the pressure changes by +0.83 and −0.72 GPa, which is a bulk modulus of 38.8 GPa. Each 1% of volume changes a by 0.40% and c by 0.20%.", "The r²SCAN gap changes by +73 meV when squeezed and by −73 meV when stretched, so dE/d ln V is −3.67 eV and dE/dP is 94.5 meV per GPa.", "The gap stays direct, so the least direct gap has nearly the same slope.", "Its elastic constants didn't settle whether the structure is mechanically stable, and these results are for it with its symmetry kept."]}, "run_times": {"this_property": ["r²SCAN relaxation in a fixed cell, 5 runs (39 atoms, 96 k-points): from 34 s (2 steps) to 52 s (4 steps) on 16 vCPUs (AMD EPYC), summing to 3.7 min.", "r²SCAN single point with band energies, 3 runs (39 atoms, 36 k-points, bands at 27 k-points): 28 to 30 s each on 16 vCPUs (AMD EPYC), summing to 87 s.", "Together these used 82 vCPU-minutes."]}}